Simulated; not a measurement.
{"formula": "CsGaHP3O10", "space_group": "P2/c", "property": "refractive index and optical absorption", "method": {"name": "r²SCAN by independent particles, moved to HSE06's gap, without excitons, local fields, phonons or spin–orbit coupling", "program": "dft", "known_error": "In our tests on 54 crystals with direct gaps over 1.2 eV, it missed the refractive index measured below the gap by 3% on average, while Abbe numbers were about a quarter too high, and absorption near the edge was often only half the measured."}, "notes": ["The onsets share the error of HSE06's gap. In our tests on 19 crystals other than halides to which it gave over 6 eV, HSE06 missed the measured gap, mostly an edge of absorption, by 0.65 eV on average, and was usually too narrow.", "The remaining notes are on the crystal's structure and ground state.", "The gap in r²SCAN is typically 20 to 30% too narrow, by our tests."], "structure": {"cell": {"a": 8.82, "b": 4.989, "c": 11.838, "beta": 117.06}, "sites": [["Cs", "2e", 0, 0.4893, 0.25], ["Ga", "2b", 0.5, 0.5, 0], ["H", "2a", 0, 0, 0], ["P", "2f", 0.5, 0.2609, 0.25], ["P", "4g", 0.2771, 0.0003, 0.0058], ["O", "4g", 0.0868, 0.0569, 0.9506], ["O", "4g", 0.3081, 0.2948, 0.496], ["O", "4g", 0.3552, 0.185, 0.9455], ["O", "4g", 0.3563, 0.0659, 0.1559], ["O", "4g", 0.4226, 0.4146, 0.3195]], "relaxed_in": "r²SCAN", "starting_structure": "a measured one from the Crystallography Open Database"}, "values": {"refractive_index_at_long_wavelengths": 1.55, "electronic_permittivity": 2.41, "refractive_index_at_589_nm": 1.56, "refractive_index_at_589_nm_by_polarisation": {"at 46° from c": 1.55, "along b": 1.56, "at 19° from a": 1.58}, "birefringence_at_long_wavelengths": 0.024, "birefringence_at_589_nm": 0.025, "abbe_number": 81, "onset_of_direct_absorption_at_1_per_μm_eV": 7.87, "onset_above_band_gap_eV": 0.86, "onset_of_direct_absorption_at_10_per_μm_eV": 8.73, "direct_absorption_at_589_nm_per_μm": 0, "efficiency_of_an_ideal_solar_cell_0.5_μm_thick_by_direct_absorption_percent": 0.0}, "ground_state": {"method": "r²SCAN", "program": "dft", "energy_above_hull_meV_per_atom": 0, "magnetic_order": "none"}, "notes_on_the_results": {"notes": ["Every transition is moved up by 1.15 eV, which makes the least direct gap 7.01 eV, as in HSE06. That is also its band gap.", "The transition across r²SCAN's least direct gap, at Γ, is forbidden or nearly so: its Kane energy 2|p|²/m is under 0.01 eV. The first transition at that point whose mean Kane energy is 1 eV or more lies 1.66 eV higher.", "Direct absorption that is under 1 per μm, but can still matter in a thick piece, begins at the least direct gap of 7.01 eV.", "Some polarisation reaches 1 per μm at 7.46 eV, and at 8.03 eV all of them do, a spread of 0.57 eV. The first polarisation lies nearly perpendicular to the bc plane and the last along b, 90° apart.", "Up to 14 eV, the mean ε₂, smoothed by 0.1 eV, has a peak of 2.9 at 12.1 eV."]}, "run_times": {"this_property": ["HSE06 single point with band energies (32 atoms, 12 k-points, bands at 6 k-points): 25 s on 16 vCPUs (AMD EPYC).", "r²SCAN single point with independent-particle optics (32 atoms, 36 k-points, 18-point k-mesh for the optics, 203 bands, k·p interpolation between the k-points): 41 s on 16 vCPUs (Intel Xeon).", "r²SCAN single point with independent-particle optics (32 atoms, 36 k-points, 1 k-point for the optics, 67 empty bands): 19 s on 16 vCPUs (AMD EPYC).", "Together these used 23 vCPU-minutes."]}}